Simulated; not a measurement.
{"material": "amorphous Nb₂Si₂O₉ on GaN", "family": "amorphous insulators on GaN and silicon carbide", "design": {"channel": "GaN", "host": "Nb", "guest": "Si", "share": 0.5, "nitrogen": 0}, "what": "one cell of amorphous Nb₂Si₂O₉", "formula": "Nb16O72Si16", "method": "Quenched from the melt with the learned potential PET-MAD, which also gave the vibrations, and relaxed with its cell in r²SCAN (our DFT code). The gap with vibrations is from one snapshot, so its difference from the gap at rest is noisy. A gap is at Γ. It passes over one filled level for every 20 anions, and up to as many empty ones that are spread over fewer than ten atoms. The number of empty levels that are passed over is 2 in r²SCAN, 2 in HSE06, and in dielectric-dependent PBE0 2 at rest and 1 in the snapshot. So those four gaps may not all end on the same level. With 1 empty level passed over in each, and the same filled ones, the gaps would be 3.93, 5.02, 6.50 and 6.05 eV. Our DFT code is version 0.2.0, and VASP is version 6.6.1, in our patched build r10. PET-MAD gives forces in two ways, as the gradient of its energy and by a quicker direct prediction, which needn't agree with it. This cell was quenched with the gradient, and the glasses in the method's own check against measurements with the direct forces. The optical permittivity is from r²SCAN in VASP.", "check_against_measurements": {"summary": "Barriers for holes were compared with 18 photoemission values from three groups, mostly of simple oxides on GaN. A change of insulator within one group's values was 0.63 eV off, against 1.03 eV for predicting no change, but among the metal oxides alone it was hardly better than predicting no change. Barriers for electrons failed the same check (1.6 eV off, no better than no change), and oxynitrides, the interface's own dipole and the other properties are unchecked.", "properties": {"barrier for holes": {"bar": "missed, with an error in a change of 0.63 eV, where 0.5 was allowed and predicting no change gives 1.03", "least_change_taken_as_resolved": "0.65 eV"}}, "failed": {"barrier for electrons": "an error in a change of 1.63 eV, against a bar of 0.50 and 1.60 for predicting no change"}}, "known_limit": "Against 12 measured cases on GaN and SiC, ten of this method's conduction edges were within about 0.8 eV, as often high as low. MgO's was about 3 eV too low, and that of an oxide of Al and Ti 1.5 eV too high. So a change in the barrier for electrons between insulators was no better than predicting none.", "caveats": ["By our own rule, a cell is partly crystallised if its cations' strongest Bragg peak is over half a perfect crystal's. Glassy ones have 0.15 to 0.4 of it, and some lie between.", "The hybrid's gaps of these glasses can miss those of real films by about 2 eV either way. Silica's is 9.9 eV against a measured 8.9 (Afanas'ev and Stesmans, 2000), and MgO's barriers on GaN are 2.3 eV for holes and 0.1 for electrons, against a measured 1.2 and 2.8 (Supardan and colleagues, 2019)."], "quench_ps": 13.8, "partly_crystallised": false, "density_g_cm3": 3.099, "optical_permittivity_zz": 3.073, "gap_ev": {"r2scan": 3.981, "hse06": 5.075, "dielectric_dependent_pbe0": 6.559, "dielectric_dependent_pbe0_with_vibrations": 6.048}, "cations": {"Nb": {"anions_around": 5.312, "median_bond_angstrom": 1.93}, "Si": {"anions_around": 4.062, "median_bond_angstrom": 1.619}}, "largest_force_left_ev_angstrom": 0.044, "structure_from_learned_potential": {"lattice_angstrom": [[11.9, 0.0, 0.0], [0.0, 11.9, 0.0], [0.0, 0.0, 11.9]], "sites_fractional": [["Nb", 0.3132, 0.94, 0.8501], ["Nb", 0.9694, 0.2661, 0.4233], ["O", 0.0788, 0.323, 0.5262], ["O", 0.2235, 0.8288, 0.7794], ["O", 0.0037, 0.4658, 0.7318], ["O", 0.1529, 0.1991, 0.1337], ["O", 0.9119, 0.2341, 0.2671], ["Si", 0.8429, 0.7001, 0.1986], ["O", 0.4996, 0.5888, 0.5959], ["O", 0.5457, 0.0113, 0.5767], ["Nb", 0.2318, 0.3182, 0.5645], ["O", 0.5332, 0.9539, 0.325], ["O", 0.313, 0.6786, 0.1194], ["Si", 0.5679, 0.7057, 0.5791], ["Nb", 0.2991, 0.2663, 0.114], ["Nb", 0.5159, 0.0773, 0.2239], ["O", 0.4113, 0.2402, 0.8095], ["O", 0.7007, 0.4879, 0.9771], ["O", 0.2314, 0.1906, 0.6638], ["O", 0.7023, 0.5426, 0.3512], ["O", 0.6853, 0.3394, 0.4169], ["Nb", 0.3888, 0.5046, 0.6765], ["Si", 0.2281, 0.7457, 0.0387], ["O", 0.5925, 0.1307, 0.7686], ["Si", 0.7632, 0.4236, 0.3416], ["O", 0.9073, 0.1329, 0.0967], ["O", 0.094, 0.2945, 0.8447], ["Si", 0.437, 0.9321, 0.5907], ["O", 0.8169, 0.6494, 0.0745], ["O", 0.0731, 0.1566, 0.3553], ["O", 0.5609, 0.9987, 0.0953], ["O", 0.2856, 0.3144, 0.9704], ["O", 0.3057, 0.6241, 0.7398], ["O", 0.7211, 0.9097, 0.9715], ["Si", 0.4027, 0.707, 0.2231], ["O", 0.2661, 0.3886, 0.7203], ["Si", 0.3963, 0.9303, 0.3461], ["Si", 0.0011, 0.5839, 0.6656], ["O", 0.6212, 0.7066, 0.9866], ["O", 0.9739, 0.8958, 0.9877], ["O", 0.9107, 0.8168, 0.1844], ["O", 0.783, 0.6425, 0.8543], ["Si", 0.9773, 0.3519, 0.7995], ["Si", 0.7483, 0.375, 0.9177], ["O", 0.8836, 0.3818, 0.895], ["O", 0.7527, 0.0407, 0.6324], ["O", 0.3614, 0.8067, 0.3082], ["Si", 0.202, 0.6946, 0.7949], ["O", 0.6761, 0.146, 0.2136], ["O", 0.3716, 0.9708, 0.7029], ["O", 0.2887, 0.4783, 0.5275], ["O", 0.6133, 0.7152, 0.4517], ["O", 0.7273, 0.7361, 0.2607], ["Nb", 0.7846, 0.2297, 0.15], ["O", 0.6769, 0.3453, 0.8058], ["Nb", 0.0396, 0.5853, 0.376], ["Si", 0.7268, 0.6215, 0.9762], ["O", 0.7627, 0.3777, 0.2132], ["O", 0.3368, 0.6017, 0.3075], ["O", 0.8359, 0.8325, 0.7684], ["Si", 0.0163, 0.8624, 0.1149], ["O", 0.6707, 0.7143, 0.669], ["O", 0.8631, 0.0681, 0.8345], ["Nb", 0.5409, 0.2876, 0.7389], ["O", 0.1986, 0.6688, 0.9287], ["O", 0.5104, 0.1867, 0.3595], ["O", 0.2701, 0.8677, 0.991], ["O", 0.3127, 0.386, 0.2083], ["O", 0.4788, 0.8041, 0.6055], ["Nb", 0.2464, 0.2431, 0.8157], ["Si", 0.7879, 0.707, 0.7357], ["Si", 0.6372, 0.6602, 0.3295], ["O", 0.143, 0.4674, 0.339], ["O", 0.2518, 0.0853, 0.8722], ["O", 0.4316, 0.1877, 0.1271], ["O", 0.1124, 0.769, 0.1071], ["O", 0.8897, 0.4108, 0.3967], ["O", 0.2979, 0.2849, 0.4325], ["O", 0.9157, 0.6108, 0.2709], ["O", 0.3575, 0.0312, 0.2613], ["O", 0.1113, 0.7084, 0.3648], ["O", 0.4685, 0.4256, 0.3838], ["Nb", 0.5593, 0.8559, 0.0167], ["Nb", 0.0326, 0.1286, 0.2026], ["Nb", 0.308, 0.4642, 0.3577], ["O", 0.481, 0.4479, 0.7836], ["O", 0.0095, 0.027, 0.6501], ["O", 0.9222, 0.2616, 0.7156], ["O", 0.4663, 0.8972, 0.8971], ["O", 0.7314, 0.2731, 0.0081], ["O", 0.4732, 0.8002, 0.1273], ["O", 0.8834, 0.1801, 0.5093], ["Nb", 0.5364, 0.3033, 0.4517], ["Nb", 0.8944, 0.1101, 0.6712], ["O", 0.3636, 0.9463, 0.4771], ["O", 0.0312, 0.5665, 0.5355], ["Nb", 0.8498, 0.9278, 0.8935], ["O", 0.8781, 0.6415, 0.6605], ["Si", 0.6292, 0.0923, 0.643], ["O", 0.0865, 0.6659, 0.7317], ["O", 0.0587, 0.9749, 0.1807], ["O", 0.6133, 0.2205, 0.59], ["O", 0.4557, 0.3454, 0.6014], ["O", 0.5256, 0.6478, 0.2549]]}, "structure_after_r2scan": {"lattice_angstrom": [[11.953, 0.391, -0.331], [0.391, 11.826, 0.137], [-0.331, 0.137, 11.73]], "sites_fractional": [["Nb", 0.2945, 0.9408, 0.8308], ["Nb", 0.98, 0.2547, 0.4314], ["O", 0.1009, 0.3185, 0.5131], ["O", 0.2046, 0.8318, 0.7605], ["O", 0.9824, 0.4711, 0.7278], ["O", 0.1646, 0.1787, 0.1534], ["O", 0.9393, 0.247, 0.2634], ["Si", 0.8374, 0.6989, 0.1957], ["O", 0.5067, 0.5901, 0.6033], ["O", 0.544, 0.9893, 0.5947], ["Nb", 0.2537, 0.3168, 0.5669], ["O", 0.532, 0.9574, 0.3105], ["O", 0.3231, 0.6845, 0.1053], ["Si", 0.5597, 0.7102, 0.5753], ["Nb", 0.317, 0.2363, 0.1448], ["Nb", 0.5502, 0.0848, 0.2122], ["O", 0.4202, 0.2439, 0.8314], ["O", 0.702, 0.4893, 0.9692], ["O", 0.2539, 0.1945, 0.6685], ["O", 0.7034, 0.54, 0.352], ["O", 0.6712, 0.3485, 0.4551], ["Nb", 0.3962, 0.5097, 0.678], ["Si", 0.2236, 0.7472, 0.0254], ["O", 0.5971, 0.1164, 0.7808], ["Si", 0.7493, 0.4107, 0.3676], ["O", 0.9162, 0.1203, 0.1102], ["O", 0.1003, 0.3064, 0.8441], ["Si", 0.4234, 0.936, 0.5757], ["O", 0.8081, 0.6515, 0.0704], ["O", 0.0784, 0.128, 0.3741], ["O", 0.5613, 0.0038, 0.0795], ["O", 0.2838, 0.2776, 0.9937], ["O", 0.3001, 0.6282, 0.7298], ["O", 0.7161, 0.9049, 0.9706], ["Si", 0.402, 0.7252, 0.2143], ["O", 0.2675, 0.3937, 0.7211], ["Si", 0.3949, 0.9586, 0.321], ["Si", 0.9865, 0.5884, 0.6575], ["O", 0.612, 0.7076, 0.9663], ["O", 0.9683, 0.9007, 0.9936], ["O", 0.9102, 0.8085, 0.1832], ["O", 0.7836, 0.6415, 0.8466], ["Si", 0.9746, 0.3544, 0.7978], ["Si", 0.7541, 0.3723, 0.9195], ["O", 0.8863, 0.3775, 0.8971], ["O", 0.7522, 0.0388, 0.6322], ["O", 0.3529, 0.8377, 0.2817], ["Si", 0.1925, 0.6974, 0.7811], ["O", 0.7082, 0.1168, 0.2198], ["O", 0.3482, 0.9692, 0.6811], ["O", 0.2947, 0.4833, 0.5191], ["O", 0.617, 0.7146, 0.4543], ["O", 0.7247, 0.7366, 0.26], ["Nb", 0.7986, 0.2223, 0.1629], ["O", 0.6811, 0.3339, 0.808], ["Nb", 0.0414, 0.5898, 0.3728], ["Si", 0.7233, 0.6229, 0.9647], ["O", 0.7414, 0.3497, 0.2448], ["O", 0.334, 0.6243, 0.3051], ["O", 0.829, 0.839, 0.771], ["Si", 0.0159, 0.8536, 0.121], ["O", 0.6553, 0.7372, 0.6734], ["O", 0.8413, 0.0797, 0.8415], ["Nb", 0.542, 0.2782, 0.752], ["O", 0.1952, 0.6691, 0.9169], ["O", 0.5365, 0.1852, 0.357], ["O", 0.2543, 0.8705, 0.9754], ["O", 0.3097, 0.367, 0.2223], ["O", 0.4531, 0.8008, 0.5754], ["Nb", 0.254, 0.2537, 0.8274], ["Si", 0.7805, 0.7189, 0.7318], ["Si", 0.639, 0.663, 0.3307], ["O", 0.1508, 0.4787, 0.3285], ["O", 0.2438, 0.0893, 0.8608], ["O", 0.4743, 0.2126, 0.1312], ["O", 0.1132, 0.7578, 0.1005], ["O", 0.8795, 0.3914, 0.4183], ["O", 0.3414, 0.2723, 0.4495], ["O", 0.9118, 0.6007, 0.2687], ["O", 0.3641, 0.0712, 0.2352], ["O", 0.0975, 0.7181, 0.3638], ["O", 0.4702, 0.4321, 0.3764], ["Nb", 0.5538, 0.8593, 0.0025], ["Nb", 0.0489, 0.1126, 0.2165], ["Nb", 0.3143, 0.483, 0.3517], ["O", 0.4819, 0.4494, 0.7974], ["O", 0.005, 0.0134, 0.6915], ["O", 0.9259, 0.2596, 0.7166], ["O", 0.4501, 0.9003, 0.8822], ["O", 0.7437, 0.2758, 0.019], ["O", 0.4743, 0.8101, 0.116], ["O", 0.8977, 0.1649, 0.5127], ["Nb", 0.5232, 0.297, 0.4564], ["Nb", 0.8908, 0.1084, 0.6793], ["O", 0.3648, 0.9791, 0.4527], ["O", 0.0191, 0.5634, 0.5296], ["Nb", 0.84, 0.9346, 0.8967], ["O", 0.8646, 0.6573, 0.6471], ["Si", 0.6244, 0.0763, 0.6526], ["O", 0.0764, 0.6638, 0.7213], ["O", 0.0667, 0.955, 0.1945], ["O", 0.5896, 0.204, 0.5981], ["O", 0.4552, 0.3525, 0.6158], ["O", 0.5228, 0.6589, 0.2572]]}, "run_times": ["r²SCAN and HSE06 on the channel's crystal in our DFT code (4 atoms): 11 s on 16 vCPUs (Intel Xeon).", "melt and quench of the insulator on the channel with PET-MAD, 10 runs (294 atoms): 771 to 1,895 s each on 16 vCPUs (AMD EPYC, Intel Xeon).", "r²SCAN relaxation of the stack in our DFT code, 10 runs (384 atoms): 396 to 852 s each on 16 vCPUs (AMD EPYC, Intel Xeon).", "melt, quench and vibrations of the glass with PET-MAD, on its energy's gradient, 6 runs (104 atoms): 1,958 to 2,135 s each on 4 vCPUs (Intel Xeon).", "r²SCAN relaxation of the glass in our DFT code, 6 runs (104 atoms): 126 to 1,464 s each on 16 vCPUs (AMD EPYC, Intel Xeon).", "levels of the glass in our DFT code, once with HSE06 and twice with dielectric-dependent PBE0, 6 runs (104 atoms): 241 to 674 s each on 16 vCPUs (AMD EPYC, Intel Xeon)."]}